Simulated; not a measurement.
{"formula": "Sr2InNbO6", "space_group": "P2_1/c", "property": "point defect", "of": {"defect": "F on O's site", "site": ["O", "4e", 0.2579, 0.7257, 0.4623]}, "method": {"name": "HSE06 supercell at one k-point, with the atoms held where r²SCAN left them after a search in PBEsol, and corrected for its size", "program": "VASP 6.6.1, with our DFT code for the band gap and the permittivities, and pydefect 0.10.1 for the correction", "known_error": "Twenty donors' levels were 0.13 eV from measured ones on average, but the eight deeper than 0.1 eV were 0.3 off and the worst 1.2."}, "notes": ["Only the nearest neighbours are listed, so longer bonds may be left out.", "In such a compound of Nb, HSE06's gap may be too wide as well as too narrow, and the levels' depths err with it.", "The remaining notes are on the crystal's structure and ground state.", "In a wide-gap oxide of Ti, V, Nb, Ta, Mo or W, the gap in r²SCAN is typically 0 to 15% below the measured edge of absorption, by our tests."], "caution": "The crystal's structure or ground state is in some doubt; see the notes after the results.", "structure": {"cell": {"a": 5.734, "b": 5.769, "c": 9.947, "beta": 125.29}, "sites": [["Sr", "4e", 0.2435, 0.0303, 0.7496], ["In", "2a", 0, 0, 0], ["Nb", "2d", 0.5, 0, 0.5], ["O", "4e", 0.1909, 0.206, 0.4646], ["O", "4e", 0.2579, 0.7257, 0.4623], ["O", "4e", 0.33, 0.0162, 0.2605]], "relaxed_in": "r²SCAN", "starting_structure": "a measured one from the Crystallography Open Database"}, "values": {"host_band_gap_eV": 5.28, "stable_charges": [1, 0], "further_charges_may_be_stable": true, "transition_levels": [{"charges": "+1/0", "above_valence_band_eV": 4.45, "below_conduction_band_eV": 0.83}]}, "ground_state": {"method": "r²SCAN", "program": "our DFT code", "energy_above_hull_meV_per_atom": 0, "magnetic_order": "none"}, "notes_on_the_results": {"notes": ["Charges from +1 to −1 were calculated, in a supercell of 80 atoms whose images lie 11.5 Å apart. There, at one mean-value k-point, away from Γ, VASP relaxed 13 defect structures with PBEsol, and then, with r²SCAN, the best at each charge that the defect held. A relaxation stops, often at its first step in the second functional, once it is predicted to gain under 4 meV more in the first or 8 meV in the second, and that gain is counted. One that runs out of steps may have up to 50 meV left. The size correction (after Kumagai and Oba) uses a static permittivity of 23 to 26 by axis. Of three sites it is on the one that is lowest at a charge of +1, by 0.00 and 0.04 eV in PBEsol. Its other charges were started only there, and on another site its levels may differ.", "VASP then ran HSE06 on four of the defect's structures and on the perfect cell, with the atoms held. Those are the states that were stable in r²SCAN or might become so, and the hybrid hasn't tested any other charge. The valence-band top is the perfect cell's highest level, moved by r²SCAN's step from its k-point to the true top, and the gap of 5.3 eV is HSE06's by our DFT code.", "As the Fermi level rises through the gap, the defect's charge goes from +1 to 0. (+1/0) lies 4.45 eV above the valence-band top and 0.83 eV below the conduction-band bottom. No negative state was found to be stable in the gap (but no starting structure put a second electron into the first one's distortion).", "Counting from the valence-band top, the study from r²SCAN's energies, in the same gap, has (+1/0) at 4.25 eV. That study's energy at a charge of 0 isn't plain r²SCAN's, whose self-interaction tends to spread a carrier. The trapped electron's energy is taken from its orbital, as calculated in the same structure without that carrier.", "At a charge of +1, it has 1 In at 2.22 Å, 1 Nb at 2.25 Å and 3 Sr at 2.54 to 2.91 Å, where O had 1 Nb at 1.99 Å, 1 In at 2.16 Å and 3 Sr at 2.54 to 2.86 Å. At a charge of 0, with one unpaired electron and 84% of the atoms' spin on one Nb, it has 1 In at 2.21 Å, 1 Nb at 2.24 Å and 3 Sr at 2.50 to 2.94 Å, where O had 1 Nb at 1.99 Å, 1 In at 2.16 Å and 3 Sr at 2.54 to 2.86 Å.", "With self-interaction taken out, the study in r²SCAN traps an electron 1.03 eV from the conduction-band bottom, at a charge of 0. Methods can differ by half an eV or more on such a carrier, even on one structure.", "The remaining notes are on the crystal's structure and ground state.", "Learned potentials relaxed some other structures of this formula and put them higher, and DFT didn't calculate them, so one may still be lower."]}, "run_times": {"this_property": ["Our DFT code, r²SCAN single point (20 atoms, 36 k-points): 15 s on 4 vCPUs (AMD EPYC).", "Our DFT code, HSE06 single point with band energies (20 atoms, 24 k-points, bands at 5 k-points): 77 s on 16 vCPUs (AMD EPYC).", "Our DFT code, r²SCAN single point with band energies (20 atoms, 64 k-points, bands at 4 k-points): 15 s on 4 vCPUs (AMD EPYC).", "Our DFT code, r²SCAN DFPT Γ-point phonons, permittivity and Born charges with their ground state (20 atoms, 36 k-points, further k-points of its own for the field's response): 1.8 min on 16 vCPUs (Intel Xeon).", "pydefect, finite-size charge corrections, 18 runs: 2 to 4 s each on 4 vCPUs (AMD EPYC), summing to 55 s.", "Its runs, timed or not, include those on the perfect crystal, and the semilocal search for the defect's structures."]}}